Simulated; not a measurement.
{"formula": "BaMg6Tl2", "space_group": "P4/mmm", "property": "relaxed structure and formation energy", "method": {"name": "r²SCAN", "program": "our DFT code", "known_error": "On alloys and other crystals with few anions or none in our tests, it missed measured formation enthalpies by 0.05 eV per atom and volumes by 1.5% on average. Its competing phases and elements may have used any of our builds. Put on one zero, their energies agreed within 0.13 meV per atom in nine of ten, but about one magnetic run in fifty ended in another state."}, "notes": ["A learned potential took the relaxation's first steps, and DFT finished it. No distortion of lower symmetry was looked for, except any that an order of spins or orbitals brings, so the crystal may be unstable against one.", "The values with spin–orbit coupling rest on a further run, with no atom moved. All the others leave it out. In our tests on six compounds, our DFT code and VASP differed by 0.01 eV per atom on average in the coupling's effect on the formation energy.", "The hull is built from a list of measured and predicted phases of these elements, in the same method. Most of those were relaxed by a learned potential and then loosely by DFT, which in a few left the potential's cell as it was.", "Without spin–orbit coupling, which lowers free atoms of Tl, Pb, Bi and Po, the cohesive energy is too high.", "The states at the Fermi level are averaged over about 0.1 eV.", "A label such as Mg1 counts that element's sites, in the structure's order.", "The formation energy is relative to bcc Ba, hcp Mg and hcp Tl.", "Our list of phases has no other structure of this formula, so none was compared."], "values": {"formation_energy_eV_per_atom": -0.185, "energy_above_hull_meV_per_atom": 11, "cohesive_energy_eV_per_atom": 2.01, "band_gap_eV": 0.0, "states_at_fermi_level_per_eV_per_atom": 0.4, "unenhanced_sommerfeld_coefficient_mJ_per_K2_per_mol_of_atoms": 0.93, "density_g_per_cm3": 4.74, "volume_Å3_per_atom": 26.96, "magnetic_order": "none", "formation_energy_with_spin_orbit_eV_per_atom": -0.215, "band_gap_with_spin_orbit_eV": 0.0, "states_at_fermi_level_with_spin_orbit_per_eV_per_atom": 0.36, "dimensions_of_bonding": 3, "is_polar": false, "nearest_neighbours_Å": {"Mg–Tl": 2.92, "Mg–Mg": 3.16, "Ba–Tl": 3.74}, "neighbours": {"Ba": "8 Tl at 3.74 Å and 8 Mg at 4.00 Å", "Mg1": "12 Mg (8 at 3.16 and 4 at 3.40 Å) [cuboctahedron]", "Mg2": "12 Mg (8 at 3.16 and 4 at 3.40 Å)", "Mg3": "2 Tl at 2.92 Å, 8 Mg (4 at 3.16 and 4 at 3.40 Å) and 2 Ba at 4.00 Å", "Tl": "4 Mg at 2.92 Å, 1 Tl at 3.08 Å and 4 Ba at 3.74 Å [1 more Mg at 3.69 Å]"}, "lowest_mixture_of_other_formulas": [{"formula": "BaMg2Tl2", "space_group": "I4/mmm", "share_of_atoms": 0.556, "formation_energy_eV_per_atom": -0.354, "structure_is_from": "OQMD"}, {"formula": "Mg", "share_of_atoms": 0.444}], "energy_above_that_mixture_meV_per_atom": 11}, "structure": {"cell": {"a": 4.814, "c": 10.469}, "sites": [["Ba", "1a", 0, 0, 0], ["Mg", "1b", 0, 0, 0.5], ["Mg", "1d", 0.5, 0.5, 0.5], ["Mg", "4i", 0, 0.5, 0.3051], ["Tl", "2h", 0.5, 0.5, 0.1471]], "relaxed_in": "r²SCAN", "before_relaxation": {"source": "a calculated one from the Alexandria database", "space_group": "P4/mmm", "cell": {"a": 4.802, "c": 10.738}, "sites": [["Ba", "1a", 0, 0, 0], ["Mg", "1b", 0, 0, 0.5], ["Mg", "1d", 0.5, 0.5, 0.5], ["Mg", "4i", 0, 0.5, 0.3091], ["Tl", "2h", 0.5, 0.5, 0.1453]]}}, "notes_on_the_results": {"notes": ["The relaxed crystal is itself among the listed phases, one from Alexandria.", "No moments survive from a start with parallel spins."]}, "run_times": {"relaxation_and_ground_state": ["The learned potential PET-MAD, first guess at the structure, which DFT may not use (9 atoms): 10 s on 4 vCPUs (AMD EPYC).", "Our DFT code, r²SCAN single point, 4 runs (9 atoms): from 12 s (128 k-points, light settings) to 20 s (384 k-points) on 4 vCPUs (Intel Xeon), summing to 66 s.", "Our DFT code, r²SCAN relaxation, 2 runs (9 atoms): 11 s (384 k-points, 5 steps) and 22 s (192 k-points, 10 steps) on 16 vCPUs (Intel Xeon).", "Our DFT code, r²SCAN single point with band energies (9 atoms, 192 k-points, bands at 121 k-points): 12 s on 16 vCPUs (Intel Xeon).", "Our DFT code, r²SCAN single point with density of states (9 atoms, 72 k-points, 576-point k-mesh for the density of states): 23 s on 4 vCPUs (Intel Xeon).", "Our DFT code, r²SCAN+SOC single point with density of states (9 atoms, 72 k-points, 576-point k-mesh for the density of states): 21 s on 16 vCPUs (Intel Xeon).", "Together these used 24 vCPU-minutes."]}}